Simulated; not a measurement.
{"formula": "NpI2Br2", "space_group": "P2/m", "property": "electric field gradients and quadrupole couplings", "method": {"name": "r²SCAN+rVV10", "program": "dft", "known_error": "In our tests on 74 crystals, none a known magnet or with a U, 83 quadrupole couplings lay typically 10% from the measured ones, but small ones can be far off, and in four salts with nearly degenerate d orbitals Fe's Mössbauer splittings were mostly 1.6 to 3 times too large."}, "notes": ["The gradients are for atoms at rest. Vzz is the tensor's principal value of largest size. A coupling is the size of eQVzz/h, for the isotope's tabulated quadrupole moment Q (Stone, IAEA, INDC(NDS)-0833, 2021).", "Spin–orbit coupling is left out, which can move the gradients at and beside Np and I. In our tests it moved some heavy elements' by next to nothing, and Bi's in Bi₂Se₃ by over half.", "The gradients are those of the magnetic state, whose order, uneven filling of the orbitals or slight distortion can give a site a gradient or an asymmetry that the structure's symmetry forbids. Where it makes a site's atoms differ, the largest is given. An NQR line leaves out the hyperfine field of that order, which would split it.", "The remaining notes are on the crystal's structure and ground state.", "A partly filled 5f shell has several states in r²SCAN, and a calculation can end in one that is up to 0.1 eV per atom above the lowest, with another gap and another ranking of the magnetic orders. An order of the 5f electrons can distort a crystal far more here than it really does: in our tests it strained a cubic one by 3.5%.", "The ground state's moments on neptunium are the spins alone, without the orbital moments that spin–orbit coupling brings. The real moments on neptunium, and their order, may be quite different, or they may vanish.", "r²SCAN puts the filled 5f levels of neptunium too high and the empty ones too low, so the real gap may be much wider than r²SCAN's, as it was by 1.5 to 2 eV in our tests of three dioxides.", "r²SCAN+rVV10 can choose the wrong magnetic order, or give one to a crystal that really has none."], "structure": {"cell": {"a": 6.64, "b": 4.28, "c": 6.891, "beta": 91.98}, "sites": [["Np", "1a", 0, 0, 0], ["I", "2m", 0.278, 0, 0.6863], ["Br", "2n", 0.2206, 0.5, 0.1799]], "relaxed_in": "r²SCAN+rVV10", "starting_structure": "a calculated one from the Alexandria database"}, "values": {"sites": {"Np": {"Vzz_1e21_V_per_m2": null}, "I": {"Vzz_1e21_V_per_m2": 20.6, "asymmetry": 0.19, "isotope": "127I", "quadrupole_coupling_size_MHz": 343, "highest_NQR_line_MHz": 102}, "Br": {"Vzz_1e21_V_per_m2": -13.1, "asymmetry": 0.43, "Vzz_axis": "at 90° to its shortest bond (to Np)", "isotope": "79Br", "quadrupole_coupling_size_MHz": 97.6, "highest_NQR_line_MHz": 50.3}}}, "ground_state": {"method": "r²SCAN+rVV10", "program": "dft", "energy_above_hull_meV_per_atom": 78, "magnetic_order": "antiferromagnetic"}, "notes_on_the_results": {"notes": ["In 10²¹ V/m², Vzz comes out as +12.1 (asymmetry 0.42) at Np. That isn't given as a value, since the f shell may be partly filled, and this calculation can't be relied on for which of its orbitals are filled.", "By Löwdin's projections, Br's p orbital along the axis of Vzz holds 1.82 electrons, and the two across it 1.70 each on average. These counts move charge from anions to cations, so they compare only between sites with like neighbours, and to about 0.03 electron. In our tests an imbalance of under 0.2 electron followed the gradient poorly.", "The remaining notes are on the crystal's structure and ground state.", "The crystal's relaxation began in space group Cmmm with 5 atoms in the primitive cell, and didn't keep that symmetry."]}, "run_times": {"this_property": ["r²SCAN+rVV10 single point with electric field gradients (10 atoms, 105 k-points, spin-polarised): 3.2 min on 16 vCPUs (Intel Xeon).", "r²SCAN+rVV10 single point (10 atoms, 105 k-points, spin-polarised): 4.0 min on 16 vCPUs (Intel Xeon).", "Together these used 1.9 vCPU-hours."]}}